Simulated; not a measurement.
{"formula": "LiTaO3", "space_group": "R-3", "property": "band gap under pressure", "method": {"name": "r²SCAN, from cells of slightly less and more volume with the shape and atoms relaxed, at 0 K", "program": "dft", "known_error": "In our tests of r²SCAN on nine mostly stiff crystals without moments, the gap's dE/d ln V was on average 1.0 eV from the measured one and its dE/dP 7 meV per GPa, though a soft crystal's error per GPa can be many times that."}, "notes": ["The slopes leave out spin–orbit coupling, which can change them.", "The remaining notes are on the crystal's structure and ground state.", "In a wide-gap oxide of Ti, V, Nb, Ta, Mo or W, the gap in r²SCAN is typically 0 to 15% below the measured edge of absorption, by our tests."], "caution": "Some of these results are doubtful; see the notes after them.", "values": {"gap_slope_with_pressure_meV_per_GPa": -11.7, "gap_slope_with_log_volume_eV": 0.99, "least_direct_gap_slope_with_log_volume_eV": 0.73, "hydrostatic_bulk_modulus_GPa": 84.6}, "measured": ["Measured on LiTaO3 (trigonal, R3c): bulk modulus 126.36 GPa (298 K, Hill average of measured adiabatic single-crystal elastic constants).", "Measured on LiTaO3 (R3c): bulk modulus 124.6 GPa (single crystal, 298 K, constant E, Reuss value from measured single-crystal elastic constants)."], "structure": {"cell": {"a": 5.213, "c": 14.243}, "sites": [["Li", "6c", 0, 0, 0.1414], ["Ta", "6c", 0, 0, 0.3522], ["O", "18f", 0.0162, 0.3794, 0.9226]], "relaxed_in": "r²SCAN", "starting_structure": "a calculated one from the Open Quantum Materials Database"}, "ground_state": {"method": "r²SCAN", "program": "dft", "energy_above_hull_meV_per_atom": 53, "band_gap_eV": 5.0, "band_gap_with_spin_orbit_eV": 4.98, "magnetic_order": "none"}, "notes_on_the_results": {"notes": ["With 2% less and more volume (steps of 0.02 in ln V), and the shape and atoms relaxed, the pressure changes by +1.79 and −1.60 GPa, which is a bulk modulus of 84.6 GPa. Each 1% of volume changes a by 0.21% and c by 0.59%.", "The r²SCAN gap changes by −20 meV when squeezed and by +19 meV when stretched, so dE/d ln V is 0.99 eV and dE/dP is −11.7 meV per GPa.", "The least direct gap changes by −15 meV when squeezed and by +14 meV when stretched, so its dE/d ln V is 0.73 eV and its dE/dP is −8.6 meV per GPa.", "A slope of under 1 eV in the volume is within the method's error, so even its sign is unsure.", "The remaining notes are on the crystal's structure and ground state.", "The crystal lies 53 meV per atom above another structure of this formula, a measured one (COD 2101846) in space group R3c."]}, "run_times": {"this_property": ["r²SCAN relaxation in a fixed cell, 5 runs (10 atoms, 7×7×7 k-mesh): from 8 s (1 step) to 13 s (6 steps) on 16 vCPUs (Intel Xeon), summing to 51 s.", "r²SCAN single point with band energies, 3 runs (10 atoms, 98 k-points, bands at 55 k-points): 8 to 9 s each on 4 vCPUs (Intel Xeon), summing to 26 s.", "Together these used 15 vCPU-minutes."]}}